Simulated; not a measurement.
{"formula": "Sn3O4", "space_group": "P2_1/c", "property": "electronic permittivity and Born charges", "method": {"name": "HSE06 perturbation theory, with the ions held, on the structure from r²SCAN+rVV10", "program": "dft", "known_error": "In our tests of HSE06 on 19 crystals without moments, the electronic permittivity was typically 2% from the measured one, and at worst 35% too low."}, "notes": ["The indices and the reflectance, at normal incidence, hold well below the gap and above the vibrations, and the polarisability is by Clausius and Mossotti's relation. A single permittivity is a mean over directions, and the single index and the reflectance follow from the mean electronic permittivity. The principal indices are listed lowest first, and the birefringence is their spread.", "Tensors have x along a and y in the plane of a and b, and a Born tensor is that of the atom at its site's listed position, with a row for each direction of the field. An element's sites are numbered in the structure's order.", "The structure's stability wasn't tested in HSE06.", "The values leave out spin–orbit coupling.", "The remaining notes are on the crystal's structure and ground state.", "The gap in r²SCAN+rVV10 is typically 20 to 30% too narrow, by our tests."], "values": {"electronic_permittivity": 5.37, "refractive_index": 2.32, "principal_refractive_indices": [2.235, 2.346, 2.368], "birefringence": 0.133, "reflectance_below_the_gap": 0.158, "electronic_polarisability_Å3_per_formula_unit": 16.0, "electronic_permittivity_tensor": [[5.19, 0, -0.29], [0, 5.51, 0], [-0.29, 0, 5.41]], "born_charges_e": [{"site": "Sn1", "mean": 4.52, "tensor": [[5.06, 0.55, -0.19], [0.01, 4.28, 0.99], [0, 0.54, 4.23]]}, {"site": "Sn2", "mean": 2.74, "tensor": [[3.0, -0.05, -0.24], [0.08, 2.66, 0.18], [-0.3, 0.38, 2.57]]}, {"site": "O1", "mean": -2.41, "tensor": [[-3.01, 0.52, 0.18], [0.81, -2.19, 0.64], [0.14, 0.57, -2.04]]}, {"site": "O2", "mean": -2.6, "tensor": [[-2.52, -0.39, 0.15], [-0.53, -2.61, -1.01], [0.16, -1.44, -2.65]]}]}, "structure": {"cell": {"a": 8.142, "b": 4.843, "c": 5.751, "beta": 94.85}, "sites": [["Sn", "2a", 0, 0, 0], ["Sn", "4e", 0.3263, 0.0018, 0.7091], ["O", "4e", 0.0966, 0.1976, 0.7246], ["O", "4e", 0.2313, 0.6803, 0.5027]], "relaxed_in": "r²SCAN+rVV10", "starting_structure": "a calculated one from the Materials Cloud three-dimensional crystals database, as copied in the data set Massive Atomic Diversity"}, "ground_state": {"method": "r²SCAN+rVV10", "program": "dft", "energy_above_hull_meV_per_atom": 25, "magnetic_order": "none"}, "notes_on_the_results": {"notes": ["The field's k-mesh was a little too coarse. So the response is corrected by two thirds of the change that r²SCAN shows from that mesh to a converged one, since HSE06's electronic permittivity changed by about that share in our tests. Uncorrected, its mean is 5.23.", "Light that passes straight through the layers has indices of 2.333 and 2.346, which differ by 0.013."]}, "run_times": {"this_property": ["HSE06 single point (14 atoms, 18 k-points): 35 s on 16 vCPUs (Intel Xeon).", "HSE06 DFPT permittivity and Born charges with their ground state (14 atoms, 18 k-points): 4.2 min on 16 vCPUs (AMD EPYC).", "r²SCAN DFPT permittivity and Born charges with their ground state, 2 runs (14 atoms): 82 s (18 k-points) and 3.5 min (72 k-points, 480-point k-mesh for the field's response in a reduced basis) on 16 vCPUs (Intel Xeon).", "Together these used 2.6 vCPU-hours."]}}